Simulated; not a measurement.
{"formula": "CuAs2O4", "space_group": "P4_2/mbc", "property": "the elastic constants, and the bulk, shear and Young's moduli", "method": {"name": "small strains, starting from the crystal as relaxed in vdW-DF2", "program": "VASP 6.6.1", "run_in": "vdW-DF2", "as_run": ["VASP strained the relaxed crystal, in vdW-DF2."], "by_quantity": ["bulk modulus: vdW-DF2, Hill's mean"], "in_general": "The cell is strained slightly along each independent direction, its atoms are relaxed, and the elastic constants are read from the stresses, in the ground state's own method and magnetic order. The moduli are Hill's means for a dense polycrystal at 0 K. They say how a perfect crystal gives at first, and nothing of when it yields or breaks. Our DFT code, VASP or ABINIT gives the forces and stresses, and our own scripts fit the constants to them. Outside our DFT code they also relax the atoms, and they correct VASP's stress for its cutoff.", "caveats": ["The moduli of chains, molecules or separate atoms can depend strongly on how dispersion forces are treated. In our tests on seven such crystals, rVV10 multiplied r²SCAN's bulk modulus by 1.0 to 2.1, most in a noble gas and least in those with hydrogen bonds."]}, "notes": ["VASP strained the relaxed crystal, in vdW-DF2.", "The moduli of chains, molecules or separate atoms can depend strongly on how dispersion forces are treated. In our tests on seven such crystals, rVV10 multiplied r²SCAN's bulk modulus by 1.0 to 2.1, most in a noble gas and least in those with hydrogen bonds."], "caution": "Some of these results are doubtful; see the notes after them.", "values": {"bulk_modulus_in_GPa": 25, "shear_modulus_in_GPa": 10, "Young's_modulus_in_GPa": 28}, "structure": {"cell": {"a": 9.015, "c": 5.812}, "sites": [["Cu", "4d", 0, 0.5, 0.25], ["As", "8h", 0.1578, 0.2057, 0], ["O", "8g", 0.2078, 0.7078, 0.25], ["O", "8h", 0.1164, 0.4043, 0]], "relaxed_in": "vdW-DF2", "starting_structure": "a measured one from the Crystallography Open Database"}, "notes_on_the_results": {"notes": ["Elastic constants in GPa (atoms relaxed under strains of about 1%, x along a and y in the plane of a and b): C₁₁ = 24.2, C₁₂ = 20.2, C₁₃ = 13.3, C₃₃ = 122, C₄₄ = 7.8, C₆₆ = 18.0.", "A polycrystal, by Hill's mean: bulk modulus 25.4 GPa, shear modulus 10.5 GPa, Young's modulus 27.6 GPa, Poisson's ratio 0.32. The crystal is so anisotropic that the mean is only a rough guide, since Reuss's and Voigt's bounds put the bulk modulus between 21.5 and 29.3 GPa and the shear modulus between 5.9 and 15.0 GPa."]}, "run_times": {"this_calculation": ["The learned potential PET-OMat, finite-difference Hessian to precondition DFT's relaxation, 7 runs (28 atoms): 10 to 16 s each on 4 vCPUs (AMD EPYC), summing to 97 s.", "VASP, vdW-DF2 relaxation in a fixed cell for the elastic constants, 9 runs (28 atoms, 175 k-points, spin-polarised): from 6.2 min (1 step) to 2.7 h (8 steps) on 32 vCPUs, summing to 11 h.", "VASP, vdW-DF2 single point for the elastic constants (28 atoms, 175 k-points, spin-polarised): 12 min on 32 vCPUs (AMD EPYC).", "Together these used 344 vCPU-hours."]}}